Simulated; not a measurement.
{"formula": "Ge3SbSe6", "space_group": "P2_1/m", "property": "band gap", "method": {"name": "HSE06, without phonons or spin–orbit coupling, but for the values that name the coupling", "program": "dft", "known_error": "In our tests HSE06 closed several narrow gaps, of up to 0.3 eV, and an optical one of 0.75 eV. A zero can also be false where the real crystal has a lower symmetry."}, "notes": ["The calculation keeps the crystal's symmetry, so it could miss a gap that needs orbitals or charges to order, or atoms to pair."], "values": {"band_gap_eV": 0.0, "band_gap_with_spin_orbit_eV": 0.0}, "structure": {"cell": {"a": 11.3, "b": 3.665, "c": 12.692, "beta": 106.16}, "sites": [["Ge", "2e", 0.068, 0.25, 0.3678], ["Ge", "2e", 0.4198, 0.25, 0.8839], ["Ge", "2e", 0.6432, 0.25, 0.5455], ["Sb", "2e", 0.8445, 0.25, 0.0407], ["Se", "2e", 0.2713, 0.25, 0.3121], ["Se", "2e", 0.3969, 0.25, 0.0735], ["Se", "2e", 0.4426, 0.25, 0.5996], ["Se", "2e", 0.7418, 0.25, 0.2067], ["Se", "2e", 0.8466, 0.25, 0.4928], ["Se", "2e", 0.9948, 0.25, 0.8601]], "relaxed_in": "r²SCAN+rVV10", "starting_structure": "a calculated one from the Alexandria database"}, "ground_state": {"method": "r²SCAN+rVV10", "program": "dft", "energy_above_hull_meV_per_atom": 107, "band_gap_eV": 0.0, "band_gap_with_spin_orbit_eV": 0.0, "magnetic_order": "none"}, "notes_on_the_results": {"notes": ["When HSE06 is made self-consistent with spin–orbit coupling, there is still no gap."]}, "run_times": {"this_property": ["HSE06 single point with band energies (20 atoms, 36 k-points, bands at 9 k-points): 47 s on 32 vCPUs (AMD EPYC).", "r²SCAN+SOC single point with band energies (20 atoms, 56 k-points, with a search for the band edges over many further k-points): 49 s on 16 vCPUs (AMD EPYC).", "HSE06+SOC single point with band energies (20 atoms, 36 k-points, bands at 4 k-points): 33 min on 8 vCPUs (AMD EPYC).", "r²SCAN single point (20 atoms, 20 k-points): 14 s on 4 vCPUs (AMD EPYC).", "r²SCAN single point (20 atoms, 180 k-points): 24 s on 16 vCPUs (AMD EPYC).", "r²SCAN single point with band energies (20 atoms, 84 k-points, bands at 157 k-points): 52 s on 16 vCPUs (AMD EPYC).", "Together these used 5.4 vCPU-hours."]}}